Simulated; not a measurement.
{"formula": "KNaAuP", "space_group": "P2_1/m", "property": "Bader charges", "method": {"name": "r²SCAN+rVV10, with Bader's analysis of the density", "program": "our DFT code", "known_error": "In our tests on over 100 crystals, our DFT code's and VASP's mean charges of an element differed by 0.01 e in the median, and by about 0.3 e at most, in perchlorates, where our DFT code's match a calculation with all the electrons."}, "notes": ["A Bader charge is not an oxidation state: in a salt it's usually smaller, and in an alloy it also counts how the atoms share the space.", "Our own script averages the atoms' charges, and gives any maximum of the density on a bond between two like atoms of a non-metal or metalloid to those atoms.", "The values leave out spin–orbit coupling.", "The remaining notes are on the crystal's structure and ground state.", "With spin–orbit coupling a gap in r²SCAN+rVV10 is usually too narrow, so it needn't be nearer the real one than the gap without."], "caution": "The crystal's structure or ground state is in some doubt; see the notes after the results.", "values": {"mean_charges_e": {"K": 0.75, "Na": 0.82, "Au": -0.5, "P": -1.07}, "mean_basin_volumes_Å3": {"K": 20.5, "Na": 10.9, "Au": 29.7, "P": 35.7}}, "structure": {"cell": {"a": 5.662, "b": 5.804, "c": 6.088, "beta": 104.52}, "sites": [["K", "2e", 0.4559, 0.25, 0.8224], ["Na", "2e", 0.8218, 0.25, 0.4924], ["Au", "2a", 0, 0, 0], ["P", "2e", 0.2414, 0.25, 0.2854]], "relaxed_in": "r²SCAN+rVV10", "starting_structure": "a calculated one from the Open Quantum Materials Database"}, "ground_state": {"method": "r²SCAN+rVV10", "program": "our DFT code", "energy_above_hull_meV_per_atom": 23, "magnetic_order": "none"}, "notes_on_the_results": {"notes": ["The remaining notes are on the crystal's structure and ground state.", "At its size, the gap in r²SCAN+rVV10 is typically 20 to 40% too narrow, by our tests, and can be under half the real one."]}, "run_times": {"this_property": ["Our DFT code, r²SCAN+rVV10 single point with Bader charges (8 atoms, 200 k-points): 39 s on 4 vCPUs (Intel Xeon)."]}}